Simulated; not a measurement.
{"formula": "PuGeON", "space_group": "Pmmn", "property": "magnetic ground state among collinear orders", "method": {"name": "r²SCAN", "program": "dft", "known_error": "On compounds of Ce, Yb and the actinides in our tests, it told rightly whether a magnet has a net moment or is an antiferromagnet in 29 of 41, and gave moments to 30 of 43 that have no magnetic order."}, "notes": ["The moments are spins alone, and a site's is that within a sphere whose radius is about 0.4 of its atom's shortest bond.", "The values with spin–orbit coupling rest on a further run, with no atom moved and the spins started along c. All the others leave it out. A small change in an actinide's spin doesn't show that the coupling matters little.", "The polarisation is averaged over about 0.1 eV.", "A partly filled 5f shell has several states in r²SCAN, and a calculation can end in one that is up to 0.1 eV per atom above the lowest, with another gap and another ranking of the magnetic orders. In our tests, r²SCAN's volumes for metals with moments on plutonium ran from 6% too small to 10% too large. An order of the 5f electrons can distort a crystal far more here than it really does: in our tests it strained a cubic one by 3.5%.", "The moments on plutonium are the spins alone, without the orbital moment, which opposes the spin and is usually as large or larger. The real moments on plutonium, and their order, may be quite different, and in many such metals they vanish. With five 5f electrons plutonium's real moment is about 1 μB at most, and with six it is zero, so a larger spin here doesn't mean a larger real moment.", "DFT can miss strong correlation in the 5f bands of plutonium, so the real states at the Fermi level may be quite different.", "r²SCAN can give a metal moments that are too large, or that the real one lacks, and can choose the wrong order."], "caution": "Some of these results are doubtful; see the notes after them.", "structure": {"origin_choice": 2, "cell": {"a": 3.413, "b": 4.24, "c": 8.449}, "sites": [["Pu", "2a", 0.25, 0.25, 0.152], ["Ge", "2b", 0.25, 0.75, 0.4162], ["O", "2b", 0.25, 0.75, 0.0151], ["N", "2a", 0.25, 0.25, 0.4568]], "relaxed_in": "r²SCAN", "starting_structure": "a calculated one from the Open Quantum Materials Database"}, "values": {"magnetic_order": "ferromagnetic", "kind_of_order_is_decided_in_this_method": false, "net_moment_μB_per_formula_unit": 4.98, "magnetisation_T": 0.95, "site_moments_μB": {"Pu": 4.16, "O": -0.08, "N": -0.04}, "spin_polarisation_at_fermi_level_percent": 95, "with_spin_orbit": {"sizes_of_spin_moments_μB": {"Pu": 3.99}, "net_spin_moment_μB_per_formula_unit": 4.82}, "without_it_on_the_same_k_points": {"sizes_of_spin_moments_μB": {"Pu": 4.16}, "net_spin_moment_μB_per_formula_unit": 4.98}, "list_of_orders": [{"order": "spins opposed in none of the Pu–Pu pairs at 3.41 Å, none at 3.74 Å, none at 4.24 Å and all at 6.48 Å", "energy_meV_per_magnetic_atom": -0.2}, {"order": "parallel spins", "energy_meV_per_magnetic_atom": 0}, {"order": "spins opposed in none of the Pu–Pu pairs at 3.41 Å, half at 3.74 Å, all at 4.24 Å and half at 6.48 Å", "energy_meV_per_magnetic_atom": 29}, {"order": "spins opposed in all of the Pu–Pu pairs at 3.41 Å, half at 3.74 Å, all at 4.24 Å and half at 6.48 Å", "energy_meV_per_magnetic_atom": 30}]}, "ground_state": {"method": "r²SCAN", "program": "dft", "energy_above_hull_meV_per_atom": 395}, "notes_on_the_results": {"notes": ["By their coarse meshes of k-points, the list's energies can be several meV off.", "The crystal's relaxation began in space group P4/nmm with 8 atoms in the primitive cell, and didn't keep that symmetry.", "The magnetic order is undecided, since the lowest states are too close to rank with confidence. One of them has opposed spins and no net moment, and the values are for another.", "No state is clearly lower than this one, of those found from 29 collinear starts. The list's distances and energies, per Pu, are from rougher runs with fewer k-points, on one structure close to the final one. With the two compared states relaxed and with the full k-points, the best other state lies 0.7 meV per Pu lower. That is so slight that parallel spins are shown by convention. With the full k-points, and relaxed, the order of another kind that might have come closest (at −0.2 in the rougher runs) lies 0.7 meV per Pu below this state. The list leaves out further states, from +31 up.", "The states in the list of orders may have different fillings of the f orbitals, and much of their differences in energy may not be a coupling of the spins.", "Parallel spins gain 682 meV per Pu on leaving the crystal's symmetry, under which the electrons share a degenerate level's orbitals equally. That comes from filling some of those orbitals rather than others, together with the distortion, and mostly from the filling if the atoms hardly move.", "Spin–orbit coupling, which the search of orders leaves out, splits an f shell's levels by itself, so the real crystal may gain nothing by distorting."]}}